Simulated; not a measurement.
{"formula": "TiTaCAs", "space_group": "P-3m1", "property": "Bader charges", "method": {"name": "r²SCAN, with Bader's analysis of the density", "program": "our DFT code", "known_error": "In our tests on over 100 crystals, our DFT code's and VASP's mean charges of an element differed by 0.01 e in the median, and by about 0.3 e at most, in perchlorates, where our DFT code's match a calculation with all the electrons."}, "notes": ["A Bader charge is not an oxidation state: in a salt it's usually smaller, and in an alloy it also counts how the atoms share the space.", "Our own script averages the atoms' charges, and gives any maximum of the density on a bond between two like atoms of a non-metal or metalloid to those atoms.", "Electrons between the atoms, as in an electride, count as an atom's unless the density has a maximum there.", "The values leave out spin–orbit coupling."], "values": {"mean_charges_e": {"Ti": 1.6, "Ta": 1.63, "C": -2.02, "As": -1.21}, "mean_basin_volumes_Å3": {"Ti": 9.2, "Ta": 12.2, "C": 13.0, "As": 20.6}}, "structure": {"cell": {"a": 3.278, "c": 11.803}, "sites": [["Ti", "2d", "1/3", "2/3", 0.0941], ["Ta", "2d", "1/3", "2/3", 0.4029], ["C", "1a", 0, 0, 0], ["C", "1b", 0, 0, 0.5], ["As", "2d", "1/3", "2/3", 0.7531]], "relaxed_in": "r²SCAN", "starting_structure": "a calculated one from the Open Quantum Materials Database"}, "ground_state": {"method": "r²SCAN", "program": "our DFT code", "energy_above_hull_meV_per_atom": 25, "magnetic_order": "none"}, "notes_on_the_results": {"notes": ["The remaining notes are on the crystal's structure and ground state.", "The crystal lies 25 meV per atom above another structure of this formula, one from OQMD in space group P6_3mc."]}, "run_times": {"this_property": ["Our DFT code, r²SCAN single point with Bader charges (8 atoms, 972 k-points): 44 s on 4 vCPUs (Intel Xeon)."]}}